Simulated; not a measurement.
{"formula": "Pt3CuZn4", "space_group": "I4/mmm", "property": "Bader charges", "method": {"name": "r²SCAN, with Bader's analysis of the density", "program": "our DFT code", "known_error": "In our tests on over 100 crystals, our DFT code's and VASP's mean charges of an element differed by 0.01 e in the median, and by about 0.3 e at most, in perchlorates, where our DFT code's match a calculation with all the electrons."}, "notes": ["Sites are numbered by element in the order of the structure's list, and are given only where an element's atoms differ by 0.05 e or more.", "A Bader charge is not an oxidation state: in a salt it's usually smaller, and in an alloy it also counts how the atoms share the space.", "Our own script averages the atoms' charges, and gives any maximum of the density on a bond between two like atoms of a non-metal or metalloid to those atoms.", "Electrons between the atoms, as in an electride, count as an atom's unless the density has a maximum there.", "The values leave out spin–orbit coupling."], "structure": {"cell": {"a": 3.964, "c": 14.067}, "sites": [["Pt", "2a", 0, 0, 0], ["Pt", "4e", 0, 0, 0.2504], ["Cu", "2b", 0, 0, 0.5], ["Zn", "8g", 0, 0.5, 0.1241]], "relaxed_in": "r²SCAN", "starting_structure": "a calculated one from the Alexandria database"}, "values": {"mean_charges_e": {"Pt": -0.78, "Cu": 0.11, "Zn": 0.56}, "charges_of_unlike_sites_e": {"Pt1": -0.99, "Pt2": -0.68}, "mean_basin_volumes_Å3": {"Pt": 18.6, "Cu": 12.1, "Zn": 10.7}}, "ground_state": {"method": "r²SCAN", "program": "our DFT code", "energy_above_hull_meV_per_atom": 6, "magnetic_order": "none"}, "run_times": {"this_property": ["Our DFT code, r²SCAN single point with Bader charges (8 atoms, 800 k-points): 27 s on 4 vCPUs (AMD EPYC)."]}}